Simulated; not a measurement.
{"formula": "NpMn2", "space_group": "Fd-3m", "property": "relaxed structure and formation energy", "method": {"name": "r²SCAN", "program": "dft", "known_error": "On compounds of Pa to Cm in our tests, with or without rVV10, it missed over 50 measured formation enthalpies by 0.07 to 0.08 eV per atom and 147 volumes by 2.2% on average."}, "notes": ["A learned potential took the relaxation's first steps, and DFT finished it. No distortion of lower symmetry was looked for, except any that an order of spins or orbitals brings, so the crystal may be unstable against one.", "The values with spin–orbit coupling rest on a further run, with no atom moved and the spins started along c. All the others leave it out. With Pa to Cm we haven't tested the coupling's effect on the formation energy against measurement, and it can differ much between functionals and between programs.", "The hull is built from a list of measured and predicted phases of these elements, in the same method. Most of those were relaxed by a learned potential and then loosely by DFT, which in a few left the potential's cell as it was.", "In our tests the cohesive energies of 22 transition metals missed by 0.4 eV per atom on average, and a compound carries its elements' errors in proportion.", "In our tests the cohesive energies of Th to Cm missed by up to 1 eV per atom.", "The states at the Fermi level are averaged over about 0.1 eV.", "A partly filled 5f shell has several states in r²SCAN, and a calculation can end in one that is up to 0.1 eV per atom above the lowest, with another gap and another ranking of the magnetic orders. In our tests, r²SCAN's volumes for metals with moments on uranium, plutonium or americium ran from 6% too small to 15% too large.", "The moments on neptunium are the spins alone, without the orbital moment, which opposes the spin and is usually as large or larger. The real moments on neptunium, and their order, may be quite different, and in many such metals they vanish.", "Neptunium has no stable isotope, so this crystal is radioactive.", "DFT can miss strong correlation in the 5f bands of neptunium, so the real states at the Fermi level may be quite different.", "r²SCAN can give a metal moments that are too large, or that the real one lacks, and can choose the wrong order.", "r²SCAN's large moments on Mn made several metals' volumes over 5% too large in our tests."], "caution": "Some of these results are doubtful; see the notes after them.", "structure": {"origin_choice": 2, "cell": {"a": 7.452}, "sites": [["Np", "8a", 0.125, 0.125, 0.125], ["Mn", "16d", 0.5, 0.5, 0.5]], "relaxed_in": "r²SCAN", "before_relaxation": {"source": "a calculated one from the Materials Project", "left_out_as_compressed": true, "compared_with": "the relaxed cell, which is over 3% larger"}}, "values": {"formation_energy_eV_per_atom": -0.021, "energy_above_hull_meV_per_atom": 41, "cohesive_energy_eV_per_atom": 3.63, "band_gap_eV": 0.0, "states_at_fermi_level_per_eV_per_atom": 1.01, "unenhanced_sommerfeld_coefficient_mJ_per_K2_per_mol_of_atoms": 2.37, "density_g_per_cm3": 11.14, "volume_Å3_per_atom": 17.24, "magnetic_order": "ferrimagnetic", "kind_of_order_is_decided_in_this_method": false, "net_moment_μB_per_formula_unit": 1.86, "formation_energy_with_spin_orbit_eV_per_atom": -0.02, "band_gap_with_spin_orbit_eV": 0.0, "states_at_fermi_level_with_spin_orbit_per_eV_per_atom": 1.07, "dimensions_of_bonding": 3, "is_polar": false, "nearest_neighbours_Å": {"Mn–Mn": 2.63, "Np–Mn": 3.09}, "neighbours": {"Np": "12 Mn at 3.09 Å and 4 Np at 3.23 Å", "Mn": "6 Mn at 2.63 Å and 6 Np at 3.09 Å [icosahedron]"}, "lowest_mixture_of_other_formulas": [{"formula": "NpMn3", "space_group": "Pm-3m", "share_of_atoms": 0.667, "formation_energy_eV_per_atom": -0.069, "structure_is_from": "the Materials Project"}, {"formula": "NpMn", "space_group": "Fd-3m", "share_of_atoms": 0.333, "formation_energy_eV_per_atom": -0.049, "structure_is_from": "Alexandria"}], "energy_above_that_mixture_meV_per_atom": 41}, "measured": ["The measured magnetic order of its Np atoms is ferromagnetic, by magnetisation and neutron diffraction, at low temperature (Aldred et al., Physical Review B, 1975).", "The measured Curie temperature of its Np atoms is 18 K (Aldred et al., Physical Review B, 1975).", "A real order can be non-collinear, or repeat over a longer distance than any of the few arrangements that are calculated.", "Measured: saturation moment per atom 0.13 μB (cubic Laves phase (MgCu2 type), magnetization).", "Measured: saturation moment per atom 0.133 μB (Laves phase, polycrystal, 5 K, extrapolated to saturation).", "Measured: volume 15.75 Å³/atom (diffraction)."], "notes_on_the_results": {"notes": ["The formation energy is relative to α-Np and antiferromagnetic δ-Mn (lower in r²SCAN than its usual form).", "No other structure of this formula was found to lie lower.", "The relaxed crystal is itself among the listed phases, one from the Materials Project, and the Materials Project or the COD lists a sample in its space group.", "The magnetic order is undecided, since the lowest states are too close to rank with confidence."]}, "run_times": {"relaxation_and_ground_state": ["r²SCAN single point, 15 runs (spin-polarised): from 10 s (6 atoms, 5×5×5 k-mesh) to 2.2 min (12 atoms, 256 k-points, light settings) on 4 vCPUs (AMD EPYC), summing to 12 min.", "r²SCAN single point (12 atoms, 216 k-points, spin-polarised, light settings): 73 s on 16 vCPUs (AMD EPYC).", "r²SCAN relaxation, 2 runs (6 atoms, spin-polarised): 37 s (7×7×7 k-mesh, 3 steps) and 93 s (432 k-points, 7 steps) on 4 vCPUs (AMD EPYC).", "r²SCAN relaxation, 2 runs (6 atoms, spin-polarised): 44 s (500 k-points, 4 steps) and 66 s (7×7×7 k-mesh, 9 steps) on 16 vCPUs (AMD EPYC).", "r²SCAN single point with band energies (6 atoms, 1,024 k-points, bands at 83 k-points, spin-polarised): 39 s on 4 vCPUs (AMD EPYC).", "r²SCAN single point with density of states (6 atoms, 6×6×6 k-mesh, 12×12×12 k-mesh for the density of states, spin-polarised): 20 s on 4 vCPUs (AMD EPYC).", "r²SCAN+SOC single point with density of states (6 atoms, 6×6×6 k-mesh, 12×12×12 k-mesh for the density of states): 88 s on 16 vCPUs (AMD EPYC).", "Together these used 2.2 vCPU-hours."]}}